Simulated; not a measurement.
{"fragment": "NH3", "formula": "H3N", "face": "NiSi(111)", "about": "Part of a network of reactions for the thermal atomic layer deposition of NiSi on itself. The slab was cut from the crystal at rev-vdW-DF2's lattice (a = 5.156, b = 3.364, c = 5.600 Å), and is 8.2 Å thick, with its lowest 57% of atoms held and Ni and Si outermost. In rev-vdW-DF2 it had the lowest surface energy, by only 1 to 3%, of 39 endings of 9 low-index faces that aren't polar, each in its smallest cell, at chemical potentials midway between those of the film's equilibria with its two neighbouring solids. In rev-vdW-DF2's tests of this slab with Cl, CO and an adatom, a finer k-mesh than the energies' moved an energy of adsorption by up to 0.01 eV (0.8%), a wider cell (where the site was the same) by 0.009 eV (0.7%), and more held layers by 0.03 eV (2.3%), where the percentages are of those energies' mean size.", "method": "Plane-wave PAW DFT. rev-vdW-DF2 made the structures and vibrations, from starts that learned potentials proposed, and r²SCAN+rVV10, optB88-vdW and RPBE are single points on those structures. optB88-vdW is close kin to rev-vdW-DF2, so their agreement shows little, and RPBE has no dispersion, so it binds large fragments too weakly. A star marks what is adsorbed. Each fragment is alone in its cell on a clean face, where a film that grows is crowded and rough. Energies are electronic, with no zero-point energy unless they say so. The slab is Ni42Si48, with its lowest 51 atoms held, in a cell of 1.16 nm² by 22.5 Å, with a dipole correction. Its k-mesh is 2×2 shifted for structures and 3×3 shifted for energies, which are extrapolated from a Gaussian smearing of 0.2 eV. Each energy had a search for lower electronic states. rev-vdW-DF2's also tested for a magnet, and the other methods have spin only where it found one. Free molecules and solids were relaxed in rev-vdW-DF2 too, in cells and meshes of their own, and each method has one cutoff for them and the slab. Atoms count as bonded within 1.22 times the sum of their covalent radii plus 0.1 Å, and hollows of different stacking aren't told apart. Wavenumbers are with the slab held still, so by the reduced mass the stretch of a bond to one of its atoms is too low, by up to about half where that atom is much the lighter.", "search": "The learned potential PET-MAD relaxed 32 starts, which were made by docking it at random sites. It then tried 16 changes to the lowest. Another learned potential relaxed 96 more starts. DFT relaxed 2 of the proposed structures.", "known_errors": ["Against 9 binding energies of H, O and small molecules on Ru, Rh and Ir, derived from measurements, the mean absolute error was 0.33 eV (29% of the mean size) in rev-vdW-DF2, 0.49 (43%) in r²SCAN+rVV10, 0.33 (29%) in optB88-vdW and 0.29 (25%) in RPBE. In rev-vdW-DF2, all of them were too strong. RPBE's error is mostly that of NH₃ and two alkanes, which it binds too weakly or not at all. In rev-vdW-DF2, 7 differences between them of over 0.2 eV (0.61 on average) were 25% off, and 100% had the right sign. So rev-vdW-DF2 missed our pass mark (0.2 eV and 25%, with differences under 50% off and 85% right in sign). Trends between faces are barely tested. No measured case had a halogen, a precursor or a large ligand, or was on Mo or a compound.", "A random 75 early fragments were searched again, about three times as hard and from another seed. In rev-vdW-DF2 that found a state over 0.1 eV lower (3% of a mean formation energy) in 6 of them, by at most 0.8 eV. The larger ones among them had had about 50 to 65 starts on PET-MAD, where later ones have 112."], "adsorption_energy_eV": {"reaction": "NH3(g) → NH3*", "rev-vdW-DF2": -1.17, "r²SCAN+rVV10": -1.38, "optB88-vdW": -1.13, "RPBE": -0.72, "range": "0.66 eV, 60% of their mean size (0.25 eV without RPBE)", "signs": "agree"}, "desorption": {"about": "Whole, by detailed balance with an ideal gas, assuming that every collision sticks with no barrier, on 15 sites a nm². It may react sooner. The adsorbate's atoms vibrate harmonically on a rigid slab, with imaginary modes and those under 50 cm⁻¹ raised to that, which understates the entropy of what is loosely bound.", "°C": [200, 300, 400], "rev-vdW-DF2_zero_point_change_on_adsorbing_eV": 0.11, "free_energy_of_adsorption_at_10_Pa_eV": {"rev-vdW-DF2": [-0.01, 0.21, 0.43], "r²SCAN+rVV10": [-0.23, 0.0, 0.22], "optB88-vdW": [0.03, 0.25, 0.47], "RPBE": [0.43, 0.66, 0.88]}, "log10_rate_constant_per_s": {"rev-vdW-DF2": [4.2, 6.1, 7.5], "r²SCAN+rVV10": [1.9, 4.2, 5.8], "optB88-vdW": [4.6, 6.5, 7.7], "RPBE": [8.9, 10.0, 10.8], "range": [7.0, 5.8, 5.0], "range_without_RPBE": [2.7, 2.3, 1.9]}}, "in_rev-vdW-DF2": {"bonded": "N to 1 Si", "bonds_to_the_slab_Å": {"N1–Si(s)": [1.97]}, "own_bonds_Å": {"N1–H2": 1.03, "N1–H3": 1.03, "N1–H4": 1.03}, "bader_charge_e": -0.0, "bader_charges_e": {"N1": -1.23, "H2": 0.41, "H3": 0.41, "H4": 0.41}, "work_function_eV": {"clean": 4.92, "with_it": 3.96}, "largest_move_of_a_slab_atom_Å": 0.11, "wavenumbers_cm-1": "74 117 130 356 702 709 1243 1549 1558 3233 3339 3412", "structure_Å": "N1 0.00 0.00 1.75; H2 -0.25 0.98 1.93; H3 0.72 -0.30 2.42; H4 -0.84 -0.58 1.90; Si(s) 0.62 -0.20 -0.11"}, "run_times": ["a search for a fragment's poses with the learned potential PET-MAD (94 atoms): 98 s on 16 vCPUs (AMD EPYC).", "relaxations with a learned potential, and not DFT (94 atoms): 15 s on one shared H100.", "rev-vdW-DF2 relaxation of a slab, 3 runs (90 to 94 atoms): 40 to 114 s each on 16 vCPUs (AMD EPYC).", "rev-vdW-DF2 single point on a slab, with a search for lower electronic states, 3 runs (90 to 94 atoms): 17 to 251 s each on 16 vCPUs (AMD EPYC).", "r²SCAN+rVV10 single point on a slab, with a search for lower electronic states, 2 runs (90 to 94 atoms): 106 to 107 s each on 16 vCPUs (AMD EPYC).", "optB88-vdW single point on a slab, with a search for lower electronic states, 2 runs (90 to 94 atoms): 37 to 40 s each on 16 vCPUs (AMD EPYC).", "RPBE single point on a slab, with a search for lower electronic states, 2 runs (90 to 94 atoms): 27 to 29 s each on 16 vCPUs (AMD EPYC).", "rev-vdW-DF2 force constants of an adsorbate by finite differences in the DFT code (94 atoms): 274 s on 16 vCPUs (AMD EPYC)."]}